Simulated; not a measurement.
{"formula": "RbAgSe3", "space_group": "C2/c", "property": "orbital make-up of the electronic states", "method": {"name": "r²SCAN+rVV10, with Löwdin's projections of the states", "program": "our DFT code", "known_error": "In our tests on 61 crystals, our DFT code and VASP agreed within 0.05 eV on a centre and 1 point on a share nine times in ten, but another choice of orbitals often changes a share by 10 to 60% of itself, and typically moves a centre by 0.1 eV, or by 0.3 for an early metal's d and 0.7 for a metal's p."}, "notes": ["Our DFT code projects the states on free atoms' orbitals, made orthogonal by Löwdin's method, and our own script averages over energy, so counts and shares are approximate.", "A shell's centre is the mean energy of the middle 80% of its filled states, over all its element's atoms, and its marks are the means around their 10% and 90% points. Its count includes its share of the bonds, so a formally empty shell has one too.", "Energies are from the valence-band top, and states are counted down to −12 eV, or −17 for Rb 4p and Se 4p. A shell may have gaps between its marks, so its centre is a mean and needn't be a level. Weight in a distant band can pull a mark far out, and the centre too.", "The shares of the highest filled and the lowest empty state are means over any states that are degenerate with them. Those within 0.3 eV can differ, since a flatter band nearby can outweigh that state.", "The rest of the states lies in shells that aren't named, such as most elements' outer s, or in no orbital, as between the atoms. Most metals' empty p shells aren't projected on, so their neighbours' counts and shares take in part of that weight.", "These states are calculated without spin–orbit coupling, which would split Rb 4p and Se 4p.", "The remaining notes are on the crystal's structure and ground state.", "r²SCAN+rVV10 puts Cu's and Ag's filled d levels too high, so such a compound's gap is typically 0.6 to 1.1 eV too narrow, and can close."], "structure": {"cell": {"a": 6.541, "b": 11.874, "c": 7.79, "beta": 105.54}, "sites": [["Rb", "4e", 0, 0.1668, 0.25], ["Ag", "4e", 0, 0.4568, 0.25], ["Se", "4e", 0, 0.8032, 0.25], ["Se", "8f", 0.2414, 0.4237, 0.0554]], "relaxed_in": "r²SCAN+rVV10", "starting_structure": "a calculated one from the Alexandria database"}, "values": {"filled_shells": {"Rb 4p": {"electrons_per_atom": 6.0, "centre_eV": -11.0, "lower_mark_eV": -11.2, "upper_mark_eV": -10.9}, "Ag 4d": {"electrons_per_atom": 9.8, "centre_eV": -3.98, "lower_mark_eV": -5.0, "upper_mark_eV": -2.6}, "Se 4p": {"electrons_per_atom": 4.5, "centre_eV": -2.78, "lower_mark_eV": -5.9, "upper_mark_eV": -0.7}}, "shares_within_0.3_eV_of_the_valence_band_top_percent": {"Se 4p": 81, "Ag 4d": 8, "the rest": 11}, "shares_within_0.3_eV_of_the_conduction_band_bottom_percent": {"Se 4p": 70, "Ag 4d": 6, "the rest": 23}, "shares_of_the_highest_filled_state_percent": {"Se 4p": 78, "Ag 4d": 9, "the rest": 13}, "shares_of_the_lowest_empty_state_percent": {"Se 4p": 65, "Ag 4d": 7, "the rest": 28}}, "ground_state": {"method": "r²SCAN+rVV10", "program": "our DFT code", "energy_above_hull_meV_per_atom": 37, "magnetic_order": "none"}, "notes_on_the_results": {"notes": ["The highest energy at which Rb 4p holds most of the states is −10.74 eV, and the next band begins 4.85 eV above that."]}, "run_times": {"this_property": ["Our DFT code, r²SCAN+rVV10 single point with density of states (10 atoms, 144 k-points, 800-point k-mesh for the density of states): 40 s on 16 vCPUs (Intel Xeon)."]}}